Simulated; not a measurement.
{"formula": "Pd6Au5Bi", "space_group": "Immm", "property": "band gap", "method": {"name": "HSE06, without phonons or spin–orbit coupling, but for the values that name the coupling", "program": "dft", "known_error": "In our tests HSE06 closed several narrow gaps, of up to 0.3 eV, and an optical one of 0.75 eV. A zero can also be false where the real crystal has a lower symmetry."}, "structure": {"cell": {"a": 4.261, "b": 7.467, "c": 12.658}, "sites": [["Pd", "4g", 0, 0.2532, 0], ["Pd", "8l", 0, 0.2464, 0.3353], ["Au", "2b", 0, 0.5, 0.5], ["Au", "4i", 0, 0, 0.1645], ["Au", "4j", 0.5, 0, 0.3219], ["Bi", "2c", 0.5, 0.5, 0]], "relaxed_in": "r²SCAN", "starting_structure": "a calculated one from the Alexandria database"}, "values": {"band_gap_eV": 0.0, "band_gap_with_spin_orbit_eV": 0.0}, "ground_state": {"method": "r²SCAN", "program": "dft", "energy_above_hull_meV_per_atom": 0, "band_gap_eV": 0.0, "band_gap_with_spin_orbit_eV": 0.0, "magnetic_order": "none"}, "notes_on_the_results": {"notes": ["When HSE06 is made self-consistent with spin–orbit coupling, there is still no gap."]}, "run_times": {"this_property": ["HSE06 single point with band energies (12 atoms, 135 k-points, bands at 12 k-points): 47 s on 16 vCPUs (AMD EPYC 9R45).", "r²SCAN+SOC single point with band energies (12 atoms, 135 k-points, with a search for the band edges over many further k-points): 67 s on 16 vCPUs (AMD EPYC).", "HSE06+SOC single point with band energies (12 atoms, 135 k-points, bands at 4 k-points): 5.9 min on 32 vCPUs (AMD EPYC).", "Together these used 3.6 vCPU-hours."]}}